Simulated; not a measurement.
{"formula": "C4H4N6O4", "space_group": "P2_1/c", "property": "effective masses", "method": {"name": "r²SCAN+rVV10 without spin–orbit coupling or phonons, as the bare bands' conductivity masses, averaged over each edge's carriers at 300 K", "program": "The DFT code and BoltzTraP2 26.3.1"}, "notes": ["A carrier's mass is the harmonic mean over directions.", "The distance to the next band is the least at one k-point, among the states within 0.1 eV of the edge.", "Coordinates of k are in the reciprocal axes of the conventional cell."], "caution": "The crystal's structure or ground state is in some doubt; see the notes after the results.", "structure": {"cell": {"a": 8.961, "b": 12.795, "c": 6.243, "beta": 106.11}, "sites": [["C", "4e", 0.0387, 0.1145, 0.271], ["C", "4e", 0.0907, 0.2217, 0.2819], ["C", "4e", 0.2745, 0.0567, 0.2605], ["C", "4e", 0.3349, 0.1624, 0.2821], ["H", "4e", 0.0452, 0.1234, 0.7776], ["H", "4e", 0.1131, 0.705, 0.7287], ["H", "4e", 0.4409, 0.6327, 0.2173], ["H", "4e", 0.5105, 0.2638, 0.3024], ["O", "4e", 0.1577, 0.494, 0.2552], ["O", "4e", 0.2057, 0.6566, 0.209], ["O", "4e", 0.3048, 0.6196, 0.702], ["O", "4e", 0.4933, 0.0198, 0.7398], ["N", "4e", -0.0003, 0.6963, 0.7194], ["N", "4e", 0.1167, 0.5862, 0.2317], ["N", "4e", 0.1308, 0.037, 0.2565], ["N", "4e", 0.2383, 0.2405, 0.2902], ["N", "4e", 0.367, 0.533, 0.7397], ["N", "4e", 0.4799, 0.1873, 0.2924]], "relaxed_in": "r²SCAN+rVV10", "starting_structure": "a measured one from the Crystallography Open Database"}, "values": {"electron_mass_mₑ": 3.3, "electron_masses_by_direction_mₑ": {"at 7° from a": 2.2, "along b": 3.6, "at 7° from the normal to the ab plane": 5.4}, "electron_density_of_states_mass_mₑ": 4.3, "effective_density_of_conduction_states_at_300_K_per_cm3": 2.3e+20, "conduction_bottom_at": "near k = (0.19, 0, −0.5)", "distance_to_the_next_conduction_band_eV": 0.0, "hole_mass_mₑ": 3.2, "hole_masses_by_direction_mₑ": {"normal to the bc plane": 2.9, "along b": 3.2, "along c": 3.6}, "hole_density_of_states_mass_mₑ": 4.1, "effective_density_of_valence_states_at_300_K_per_cm3": 2.1e+20, "valence_top_at": "near k = (0.07, 0, 0.26)", "distance_to_the_next_valence_band_eV": 0.0}, "ground_state": {"method": "r²SCAN+rVV10", "program": "dft", "energy_above_hull_meV_per_atom": 463, "magnetic_order": "none"}, "notes_on_the_results": {"notes": ["The remaining notes are on the crystal's structure and ground state.", "Its volume ends 6% smaller than in the measured structure from which it began. The calculation leaves out thermal and zero-point expansion.", "In our tests on crystals of molecules, so narrow a gap in r²SCAN+rVV10 was typically 25 to 40% narrower than HSE06's, which may itself be too narrow."], "on_the_method": {"known_error": "We have no test on crystals of molecules or on bands as narrow as its electrons' and holes', whose masses depend strongly on the functional, and whose real carriers often hop as small polarons."}}, "run_times": {"this_property": ["r²SCAN+rVV10 single point with band energies, 7 runs (72 atoms, 12 k-points): from 15 s (bands at 2 k-points) to 85 s (bands at 320 k-points) on 16 vCPUs (Intel Xeon), summing to 5.7 min.", "BoltzTraP2, band interpolation and Boltzmann transport (72 atoms, 10 bands, 535 irreducible k-points): 18 s on 4 vCPUs (AMD EPYC).", "Together these used 93 vCPU-minutes."]}}